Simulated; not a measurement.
{"formula": "CsAgCu2Br4", "space_group": "I222", "property": "orbital make-up of the electronic states", "method": {"name": "r²SCAN+rVV10, with Löwdin's projections of the states", "program": "our DFT code", "known_error": "In our tests on 61 crystals, our DFT code and VASP agreed within 0.05 eV on a centre and 1 point on a share nine times in ten, but another choice of orbitals often changes a share by 10 to 60% of itself, and typically moves a centre by 0.1 eV, or by 0.3 for an early metal's d and 0.7 for a metal's p."}, "notes": ["Our DFT code projects the states on free atoms' orbitals, made orthogonal by Löwdin's method, and our own script averages over energy, so counts and shares are approximate.", "A shell's centre is the mean energy of the middle 80% of its filled states, over all its element's atoms, and its marks are the means around their 10% and 90% points. Its count includes its share of the bonds, so a formally empty shell has one too.", "Energies are from the valence-band top, and states are counted down to −12 eV, or −17 for Cs 5p and Br 4p. A shell may have gaps between its marks, so its centre is a mean and needn't be a level. Weight in a distant band can pull a mark far out, and the centre too.", "The shares of the highest filled and the lowest empty state are means over any states that are degenerate with them. Those within 0.3 eV can differ, since a flatter band nearby can outweigh that state.", "The empty d shell of Cs isn't projected on, so the other atoms' shares take in part of that weight.", "These states are calculated without spin–orbit coupling, which would split Br 4p and Cs 5p.", "The remaining notes are on the crystal's structure and ground state.", "r²SCAN binds monovalent Cu in halides too weakly against divalent Cu and the metal, by 0.3 to 0.5 eV for each Cu atom in our tests against measurement. So it makes the real CuCl, CuBr and CuI unstable, and halides with less Cu too stable.", "r²SCAN+rVV10 puts Cu's and Ag's filled d levels too high, so such a compound's gap is typically 1 to 2 eV too narrow, and can close."], "caution": "Some of these results are doubtful; see the notes after them.", "values": {"filled_shells": {"Cs 5p": {"electrons_per_atom": 6.0, "centre_eV": -7.91, "lower_mark_eV": -8.0, "upper_mark_eV": -7.5}, "Ag 4d": {"electrons_per_atom": 9.9, "centre_eV": -2.85, "lower_mark_eV": -4.1, "upper_mark_eV": -1.6}, "Cu 3d": {"electrons_per_atom": 9.8, "centre_eV": -1.21, "lower_mark_eV": -2.8, "upper_mark_eV": -0.6}, "Br 4p": {"electrons_per_atom": 5.6, "centre_eV": -3.23, "lower_mark_eV": -4.7, "upper_mark_eV": -1.1}}, "shares_within_0.3_eV_of_the_valence_band_top_percent": {"Cu 3d": 67, "Br 4p": 22, "Ag 4d": 2, "the rest": 9}, "shares_within_0.3_eV_of_the_conduction_band_bottom_percent": {"Br 4p": 16, "Cu 3d": 11, "the rest": 73}, "shares_of_the_highest_filled_state_percent": {"Cu 3d": 66, "Br 4p": 25, "Ag 4d": 1, "the rest": 9}, "shares_of_the_lowest_empty_state_percent": {"Br 4p": 13, "Cu 3d": 12, "the rest": 74}}, "structure": {"cell": {"a": 6.815, "b": 8.437, "c": 8.671}, "sites": [["Cs", "2a", 0, 0, 0], ["Ag", "2c", 0, 0, 0.5], ["Cu", "4j", 0, 0.5, 0.1469], ["Br", "8k", 0.2496, 0.1738, 0.3247]], "relaxed_in": "r²SCAN+rVV10", "starting_structure": "a calculated one from the Alexandria database"}, "ground_state": {"method": "r²SCAN+rVV10", "program": "our DFT code", "energy_above_hull_meV_per_atom": 57, "magnetic_order": "none"}, "notes_on_the_results": {"notes": ["The highest energy at which Cs 5p holds most of the states is −7.78 eV, and the next band begins 2.40 eV above that.", "The rest of the states lies in shells that aren't named, such as most elements' outer s, or in no orbital, as between the atoms. At the conduction-band bottom it is so large that the named shells are a poor description. Most metals' empty p shells aren't projected on, so their neighbours' counts and shares take in part of that weight."]}, "run_times": {"this_property": ["Our DFT code, r²SCAN+rVV10 single point with density of states (8 atoms, 5×5×5 k-mesh, 11×11×11 k-mesh for the density of states): 69 s on 16 vCPUs (Intel Xeon)."]}}